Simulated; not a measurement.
{"formula": "Ta4FeSi3", "space_group": "I4/mcm", "property": "Bader charges", "method": {"name": "r²SCAN, with Bader's analysis of the density", "program": "our DFT code", "known_error": "In our tests on over 100 crystals, our DFT code's and VASP's mean charges of an element differed by 0.01 e in the median, and by about 0.3 e at most, in perchlorates, where our DFT code's match a calculation with all the electrons."}, "notes": ["A Bader charge is not an oxidation state: in a salt it's usually smaller, and in an alloy it also counts how the atoms share the space.", "Our own script averages the atoms' charges, and gives any maximum of the density on a bond between two like atoms of a non-metal or metalloid to those atoms.", "Electrons between the atoms, as in an electride, count as an atom's unless the density has a maximum there.", "The values leave out spin–orbit coupling.", "The remaining notes are on the crystal's structure and ground state.", "r²SCAN puts the magnetic metals Cr, Fe and Co too low in energy beside many of their compounds, so one that has been made can seem unstable, most of all where that element is among its competing phases.", "r²SCAN can give a metal moments that are too large, or that the real one lacks, and can choose the wrong order."], "values": {"mean_charges_e": {"Ta": 0.82, "Fe": 0.13, "Si": -1.14}, "mean_basin_volumes_Å3": {"Ta": 14.7, "Fe": 12.0, "Si": 16.2}}, "structure": {"cell": {"a": 9.891, "c": 4.882}, "sites": [["Ta", "16k", 0.0821, 0.2169, 0], ["Fe", "4b", 0, 0.5, 0.25], ["Si", "4a", 0, 0, 0.25], ["Si", "8h", 0.1535, 0.6535, 0]], "relaxed_in": "r²SCAN", "starting_structure": "a calculated one from the Alexandria database"}, "ground_state": {"method": "r²SCAN", "program": "our DFT code", "energy_above_hull_meV_per_atom": 55, "magnetic_order": "ferromagnetic"}, "run_times": {"this_property": ["Our DFT code, r²SCAN single point with Bader charges (16 atoms, 384 k-points, spin-polarised): 20 s on 16 vCPUs (AMD EPYC)."]}}